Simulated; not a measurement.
{"property": "formation energy and charge levels of a defect in a 2D semiconductor or insulator", "host": "monolayer TiS₃ (ZrSe₃ type)", "formula": "TiS3", "defect": "Cr on a site of Ti", "symbol": "Cr_Ti", "series": ["Atoms on a site of Ti, in monolayer TiS₃, with what is put in changing", "Monolayers with Cr on the site of a cation, with the host changing"], "method": "Plane-wave PAW DFT in our DFT code, on a free-standing monolayer that repeats only in its plane, with no symmetry and no vibrations. r²SCAN+rVV10 made 113 rough relaxations in a cell of 64 sites at one k-point, from different sites, remade bonds, random moves and net spins, and from the lowest neutral shapes among 120 relaxations in a learned potential. The search had no starts from the learned potential PET-MAD. In 3,051 other cases its starts gave a neutral form over 0.1 eV (4% of a typical gap) below the other first starts' in 1.0%, and such a form of another defect in 2.4%. That test covered only neutral states. r²SCAN+rVV10 relaxed the lowest few at each charge in the main cell of 192 sites at Γ, and HSE06, which has no dispersion here, relaxed the lowest few of those, and each charge's shape at the next. r²SCAN+rVV10 also tried HSE06's lowest. rev-vdW-DF2 relaxed only r²SCAN+rVV10's lowest, or failing that HSE06's. Each of these three functionals has its own lattice, which is held. Forces were brought under 0.025 eV/Å. The charges from −2 to +2 were tried. The screened hybrid is a single point on HSE06's structure. It is r²SCAN with a share of exact exchange that follows the sheet's calculated screening, from 8% at short range to 100% at long range. Spin–orbit coupling is only in the values that name it, which are single points with any moment along the normal. Each listed charge's lowest state in the main cell was tested by our DFT code's search for lower electronic states. A charged cell is corrected to a lone defect by our own form of the dielectric-slab correction (after Komsa and others, Phys. Rev. X 4, 031044), with r²SCAN+rVV10's static polarisabilities and the far atoms' potentials.", "lab_check_and_known_error": "This kind missed its lab check for levels, sites and ionisation energies, and passed it for the type of doping. The levels were measured by tunnelling in Mo and W dichalcogenides on substrates, while these sheets are free, and are themselves uncertain by 0.1 to 0.35 eV. With spin–orbit shifts added, HSE06's one-electron levels missed 21 measured depths by 0.30 eV on average (14% of the gap, against a mark of 10%), mostly by being shallower, and ordered 87% of clearly different pairs rightly. Its charge transition levels missed 12 by 0.29 eV (15%), the screened hybrid's by 0.27 (14%), and both ordered only 55% rightly. HSE06 had the measured type of doping in 24 of 26 cases, and the site, shape or spin in 10 of 14, some of them measured on thicker crystals, and two hosts' ionisation energies missed by 3% on average. Before doubtful measurements were set aside those were 25 of 29, 10 of 15 and, for three hosts, 6%. No formation energy was checked against a measurement. In r²SCAN+rVV10, and mostly in Mo and W dichalcogenides, a cell about twice as large moved formation energies and levels by 0.02 eV on average (under 1% of the mean energy or gap), though a shallow carrier's can move by 0.2. In that functional VASP repeated 49 formation energies to 0.02 eV on average (0.7% of their mean size), and 99 levels to under 0.01 eV (0.3% of the gap). In 59 cases from across this kind, a search with three times the starts found an HSE06 state that was over 0.1 eV lower (4% of a typical gap) at 10 of 195 charges, by up to 0.85 eV, though at none in a Mo or W dichalcogenide.", "definitions": "A defect counts as named while its guests stay near their sites and no other atom leaves its own by most of a bond. Other defects of the same atoms, such as swaps, weren't searched in full. Charge transition levels are thermodynamic, between the lowest shapes and spins found at each charge, and include the weakly screened energy of charging a sheet in vacuum. Of the band gaps, only the screened hybrid's and G₀W₀'s have that energy too, so a level just beyond another method's edge (a negative depth) can be inside a free sheet's gap. The screened hybrid's depths can be a few tenths of an eV too large, as its gap is mostly wider than G₀W₀'s and lacks spin–orbit coupling. A substrate or a dielectric would narrow the gap, and make donors and acceptors shallower. A carrier spreads over the cell if its mean weight on the outer half of the atoms is over 60% of that on all. A charge that is only such a carrier isn't counted, and a method that doesn't hold a charge has no value for its levels. A defect that is positive at mid-gap acts as a donor, and one that is negative as an acceptor, while a neutral one may still be a deep trap. There two charges are given where a level lies within 0.1 eV, and a neutral defect's spread carrier counts as given up. The screening length is 2π times the in-plane polarisability. One-electron levels are Kohn–Sham eigenvalues above that method's valence band, aligned by the far atoms with no charge correction. They're among the ten bands on either side of the last filled one, less those that spread over the cell. Without spin or spin–orbit coupling each holds two electrons. HSE06's solid reservoirs have r²SCAN+rVV10's cells, which are scaled to its own minimum unless they hold layers, chains or molecules. In a limit that is rich in one of the host's elements, the monolayer sets the other's, and no further compound is considered. A method in which the monolayer is unstable against its elements has no such limits. Heights count from the bent sheet, and nearest atoms are in Å from the defect's middle, with z along the normal. Moments are Hirshfeld's. A small v is a vacancy.", "notes": ["The functionals differ over magnetic metals, and HSE06 suits them least, so formation energies from metallic Cr are less sure, though the levels don't rest on that. In HSE06, r²SCAN+rVV10 and rev-vdW-DF2 that metal has 3.2, 2.4 and 0.7 μB, and a cohesion of 2.8, 3.7 and 4.3 eV an atom.", "Cr_Ti(+1) has opposed moments in HSE06, which favours them, so it may be a broken-symmetry stand-in for the true spin state. Its largest moment is 2.5 μB there, and 1.9 in r²SCAN+rVV10.", "At the charge +2, HSE06 didn't hold a further hole at the defect.", "At the charge -2, HSE06 didn't hold a further electron at the defect.", "In the screened hybrid the charge +1 is stable over less than 0.15 eV, which is within the method's error."], "host_values": {"lattice_constants_Å": {"HSE06": [3.395, 5.007], "r²SCAN+rVV10": [3.401, 5.007], "rev-vdW-DF2": [3.396, 4.993]}, "bonds_in_HSE06_Å": {"S–S": [2.03], "Ti–S": [2.44, 2.47, 2.66]}, "band_gap_eV": {"HSE06": 1.09, "screened hybrid": 1.51, "r²SCAN+rVV10": 0.52, "rev-vdW-DF2": 0.3, "r²SCAN+rVV10 with spin–orbit coupling": 0.52, "G₀W₀ from r²SCAN, on HSE06's structure": 1.37}, "valence_band_from_the_vacuum_eV": {"HSE06": -5.76, "screened hybrid": -6.03, "r²SCAN+rVV10": -5.59, "rev-vdW-DF2": -5.58, "r²SCAN+rVV10 with spin–orbit coupling": -5.59}, "static_screening_length_in_r²SCAN+rVV10_Å": 69.6, "formation_energy_eV_per_formula_unit": {"HSE06": -4.48, "r²SCAN+rVV10": -4.47, "rev-vdW-DF2": -4.16}}, "formation_energy_when_neutral_eV": {"from bcc Cr and hcp Ti": {"HSE06": 2.96, "r²SCAN+rVV10": 2.77, "rev-vdW-DF2": 2.81}, "on the two limits": "They are lower bounds, since a guest's own compounds with the host's elements may form first, which can raise them by several eV.", "Ti-rich, with Cr from bcc Cr": {"HSE06": 2.96, "r²SCAN+rVV10": 2.77, "rev-vdW-DF2": 2.81}, "S-rich, with Cr from bcc Cr": {"HSE06": -1.53, "r²SCAN+rVV10": -1.7, "rev-vdW-DF2": -1.35}}, "charge_with_the_Fermi_level_at_mid_gap": {"HSE06": "0", "screened hybrid": "0", "r²SCAN+rVV10": "0", "rev-vdW-DF2": "0"}, "charges_stable_within_the_gap": {"HSE06": [0, -1], "screened hybrid": [1, 0, -1]}, "charge_transition_levels": [{"transition": "(+1/0)", "caution": "Some of these results are doubtful; see the notes after them.", "from_the_vacuum_eV": {"HSE06": -6.07, "screened hybrid": -6.02, "r²SCAN+rVV10": -5.88, "rev-vdW-DF2": -5.66, "r²SCAN+rVV10 with spin–orbit coupling": -5.88}, "above_the_valence_band_eV": {"HSE06": -0.31, "screened hybrid": 0.01, "r²SCAN+rVV10": -0.29, "rev-vdW-DF2": -0.08, "r²SCAN+rVV10 with spin–orbit coupling": -0.3}, "below_the_conduction_band_eV": {"HSE06": 1.4, "screened hybrid": 1.49, "r²SCAN+rVV10": 0.81, "rev-vdW-DF2": 0.38, "r²SCAN+rVV10 with spin–orbit coupling": 0.81}, "notes_on_the_results": {"caution": ["At the charge +1 the carrier is lower when spread over the cell in HSE06, where a higher state that holds it is counted."]}}, {"transition": "(0/-1)", "from_the_vacuum_eV": {"HSE06": -5.05, "screened hybrid": -4.99, "r²SCAN+rVV10": -4.87, "r²SCAN+rVV10 with spin–orbit coupling": -4.87}, "above_the_valence_band_eV": {"HSE06": 0.72, "screened hybrid": 1.04, "r²SCAN+rVV10": 0.72, "r²SCAN+rVV10 with spin–orbit coupling": 0.71}, "below_the_conduction_band_eV": {"HSE06": 0.38, "screened hybrid": 0.47, "r²SCAN+rVV10": -0.2, "r²SCAN+rVV10 with spin–orbit coupling": -0.2}}], "agreement_of_the_methods": "HSE06, r²SCAN+rVV10 and rev-vdW-DF2 agree on the sign of the formation energy from the elements, and span 0.19 eV, or 6% of the largest. HSE06, screened hybrid, r²SCAN+rVV10 and rev-vdW-DF2 agree on its charge at mid-gap. From the vacuum, the 4 functionals' (+1/0) levels span 0.41 eV, or 38% of HSE06's gap. From the vacuum, the 3 functionals' (0/-1) levels span 0.18 eV, or 16% of HSE06's gap.", "states": [{"charge": 1, "method": "HSE06", "net_spin_μB": 1, "structure": "One Cr lies 0.13 Å inwards from a site of Ti, with 8 S at 2.35 (×2), 2.48 (×4) and 2.55 (×2) Å and 2 Ti at 3.42 Å.", "largest_moments_μB": ["Cr 2.47", "S -0.22", "S -0.22", "S -0.22", "S -0.22", "S -0.13", "S -0.13"], "Bader_charges_e": ["Cr +1.38"], "one_electron_levels_in_the_gap_eV": {"HSE06": ["0.84: up, empty, 67% on S, 17% on Cr, 16% on Ti", "0.99 (×2): up, empty, 55% on S, 24% on Cr, 20% on Ti"], "r²SCAN+rVV10 with spin–orbit coupling": ["0.44: empty", "0.51: empty"]}, "charge_correction_eV": 0.71, "nearest_atoms": ["Cr 0.00 0.00 1.17", "S 1.69 0.00 -0.47", "S -1.69 0.00 -0.47", "S 1.65 1.00 2.73", "S -1.65 1.00 2.73", "S 1.65 -0.99 2.73", "S -1.65 -0.99 2.73", "S 0.00 -2.43 0.41", "S 0.00 2.43 0.41", "Ti 3.41 0.00 1.28", "Ti -3.41 0.00 1.28"], "next_states_found": [{"higher_by_eV": {"HSE06": 0.1}, "net_spin_μB": 3, "structure": "One S lies 2.09 Å from the sheet's middle plane, in line with a site of S on the sheet's far side along the normal, with 2 S at 2.07 and 2.11 Å and 1 Cr at 2.34 Å. One Cr lies 0.16 Å inwards and 0.57 Å sideways from a site of Ti, with 6 S at 2.31, 2.33 (×2), 2.36, 2.42 and 2.53 Å and 1 Ti at 3.35 Å. From it, that site's other neighbours are 2 S at 3.15 and 3.48 Å. A site of S is empty, and around it S–Ti is 2.27 Å, against 2.47 Å in the perfect sheet. Those two sites are 2.46 Å apart."}]}, {"charge": 0, "method": "HSE06", "net_spin_μB": 2, "structure": "One Cr lies 0.38 Å sideways from a site of Ti, with 7 S at 2.40 (×3), 2.42 (×2) and 2.44 (×2) Å and 2 Ti at 3.39 Å. From it, that site's other neighbours are 1 S at 3.21 Å.", "largest_moments_μB": ["Cr 2.60", "S -0.14", "S -0.14", "S -0.10", "S -0.10"], "Bader_charges_e": ["Cr +1.40"], "one_electron_levels_in_the_gap_eV": {"HSE06": [], "r²SCAN+rVV10 with spin–orbit coupling": []}, "nearest_atoms": ["Cr 0.00 0.00 1.36", "S -1.56 1.31 2.66", "S 1.56 1.31 2.66", "S 1.63 0.32 -0.38", "S -1.63 0.32 -0.38", "S 0.00 -2.22 0.43", "S 1.74 -0.67 2.92", "S -1.74 -0.67 2.92", "S 0.00 3.06 0.41", "Ti -3.37 0.33 1.31", "Ti 3.37 0.33 1.31"], "next_states_found": [{"higher_by_eV": {"HSE06": 0.15}, "net_spin_μB": 2, "structure": "One Cr lies 0.23 Å inwards and 0.17 Å sideways from a site of Ti, with 7 S at 2.34, 2.37, 2.39 (×2), 2.46 (×2) and 2.60 Å and 2 Ti at 3.28 and 3.58 Å. From it, that site's other neighbours are 1 S at 3.44 Å."}, {"higher_by_eV": {"HSE06": 0.38}, "net_spin_μB": 4, "structure": "One Cr lies 0.08 Å inwards and 0.50 Å sideways from a site of Ti, with 6 S at 2.36, 2.38 (×2), 2.41 (×2) and 2.44 Å and 2 Ti at 3.23 and 3.59 Å. From it, that site's other neighbours are 2 S at 3.25 and 3.39 Å."}]}, {"charge": -1, "method": "HSE06", "net_spin_μB": 3, "structure": "One Cr lies 0.08 Å inwards and 0.52 Å sideways from a site of Ti, with 6 S at 2.35, 2.37, 2.40 (×2), 2.42 and 2.44 Å and 2 Ti at 3.22 and 3.58 Å. From it, that site's other neighbours are 2 S at 3.27 and 3.40 Å.", "largest_moments_μB": ["Cr 2.92"], "Bader_charges_e": ["Cr +1.39"], "one_electron_levels_in_the_gap_eV": {"HSE06": [], "r²SCAN+rVV10 with spin–orbit coupling": ["0.10: filled"]}, "charge_correction_eV": 0.71, "nearest_atoms": ["Cr 0.00 0.00 1.28", "S -1.31 1.44 2.68", "S 1.79 0.50 -0.29", "S 0.16 -2.18 0.41", "S 1.73 -0.40 2.87", "S -1.57 0.43 -0.45", "S -1.69 -0.54 2.94", "S 0.15 3.16 0.43", "S 2.34 1.51 3.24", "Ti -3.19 0.47 1.32", "Ti 3.54 0.54 1.45", "Ti -1.55 -2.04 -1.35", "Ti 1.88 -2.01 -1.29"]}], "lowest_neutral_shapes_of_the_search": [{"method": "r²SCAN+rVV10, roughly, in the small cell", "above_the_lowest_eV": 0.0, "net_spin_μB": 2, "structure": "One Cr lies 0.34 Å sideways from a site of Ti, with 7 S at 2.41 (×3) and 2.42 (×4) Å and 2 Ti at 3.40 Å. From it, that site's other neighbours are 1 S at 3.15 Å."}, {"method": "r²SCAN+rVV10, roughly, in the small cell", "above_the_lowest_eV": 0.13, "net_spin_μB": 2, "structure": "One Cr lies 0.21 Å inwards and 0.19 Å sideways from a site of Ti, with 7 S at 2.35 (×2), 2.38 (×2), 2.45 (×2) and 2.63 Å and 2 Ti at 3.26 and 3.57 Å. From it, that site's other neighbours are 1 S at 3.38 Å."}, {"method": "r²SCAN+rVV10, roughly, in the small cell", "above_the_lowest_eV": 0.54, "net_spin_μB": 4, "structure": "One Cr lies 0.09 Å inwards and 0.50 Å sideways from a site of Ti, with 6 S at 2.34 (×2), 2.40 (×2), 2.44 and 2.46 Å and 2 Ti at 3.23 and 3.58 Å. From it, that site's other neighbours are 2 S at 3.23 and 3.35 Å."}, {"method": "r²SCAN+rVV10, roughly, in the small cell", "above_the_lowest_eV": 0.91, "net_spin_μB": 2, "structure": "One S lies 2.03 Å from the sheet's middle plane, bridging two atoms, with 1 S at 2.04 Å and 1 Cr at 2.26 Å. One Cr lies 0.16 Å inwards and 0.54 Å sideways from a site of Ti, with 6 S at 2.26, 2.32, 2.36 (×2), 2.42 and 2.46 Å and 1 Ti at 3.28 Å. From it, that site's other neighbours are 2 S at 3.40 and 3.45 Å. A site of S is empty, and around it S–Ti is 2.29 Å, against 2.49 Å in the perfect sheet. Those two sites are 2.48 Å apart."}], "run_times": ["r²SCAN+rVV10 single point in our DFT code (64 atoms): 19 s on 4 vCPUs (AMD EPYC).", "r²SCAN+rVV10 rough relaxations of the search, up to eight in turn, in our DFT code, 24 runs (64 atoms): 123 to 2,429 s each on 4 vCPUs (AMD EPYC 9755).", "relaxations with a learned potential, and not DFT (64 atoms): 6 s on one shared H100.", "r²SCAN+rVV10 single point in our DFT code, 5 runs (192 atoms): 58 to 374 s each on 16 vCPUs (AMD EPYC, AMD EPYC 9755).", "r²SCAN+rVV10 relaxation in our DFT code, 16 runs (192 atoms): 339 to 626 s each on 16 vCPUs (AMD EPYC 9755).", "HSE06 single point in our DFT code (192 atoms): 14 s on one H200.", "HSE06 relaxation in our DFT code, 12 runs (192 atoms): 20 to 34 s each on one H100.", "HSE06 search for a lower electronic state in our DFT code, 3 runs (192 atoms): 56 to 62 s each on one H100.", "r²SCAN+rVV10 search for a lower electronic state in our DFT code, 3 runs (192 atoms): 737 to 1,170 s each on 16 vCPUs (AMD EPYC 9755, Intel Xeon Platinum 8375C).", "screened hybrid single point in our DFT code (192 atoms): 42 s on one H200.", "screened hybrid single point with a search for a lower electronic state in our DFT code, 3 runs (192 atoms): 122 to 148 s each on one H100.", "rev-vdW-DF2 single point in our DFT code (192 atoms): 39 s on 16 vCPUs (AMD EPYC).", "rev-vdW-DF2 relaxation with a search for a lower electronic state in our DFT code, 3 runs (192 atoms): 436 to 960 s each on 16 vCPUs (AMD EPYC 9755, Intel Xeon 6975P-C).", "r²SCAN+rVV10 spin–orbit single point in our DFT code (192 atoms): 20 s on one H200.", "r²SCAN+rVV10 spin–orbit single point with a search for a lower electronic state in our DFT code, 3 runs (192 atoms): 46 to 55 s each on one H100."]}